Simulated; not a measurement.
{"formula": "La2Ti3O9", "space_group": "C2/m", "property": "elastic stiffness", "method": {"name": "r²SCAN, from the stresses under strains of about 1% with the atoms relaxed, at 0 K", "program": "dft", "known_error": "In our tests of r²SCAN on semiconductors and insulators without moments, the bulk modulus was typically 6% from the measured one (167 crystals), and the shear modulus 4%, mostly too high (57)."}, "notes": ["The constants are the independent ones, in Voigt's notation, with x along a and y in the plane of a and b.", "The first three moduli are a polycrystal's, as Hill's means of Reuss's and Voigt's bounds, and they give the sound speeds and the Debye temperature. The hydrostatic bulk modulus is a single crystal's, in the limit of zero pressure. The minimum conductivity is Cahill's estimate of what vibrations alone would carry in the same solid fully disordered, at high temperature, and isn't the crystal's.", "An elastically stable crystal can still have unstable vibrations.", "The remaining notes are on the crystal's structure and ground state.", "The gap in r²SCAN is typically 20 to 30% too narrow, by our tests."], "structure": {"cell": {"a": 16.408, "b": 5.463, "c": 9.528, "beta": 125}, "sites": [["La", "2a", 0, 0, 0], ["La", "2d", 0, 0.5, 0.5], ["La", "4i", 0.1683, 0, 0.5017], ["Ti", "4i", 0.0907, 0, 0.76], ["Ti", "4i", 0.2477, 0, 0.2323], ["Ti", "4i", 0.4182, 0, 0.7553], ["O", "2b", 0, 0.5, 0], ["O", "2c", 0, 0, 0.5], ["O", "4i", 0.1543, 0, 0.9972], ["O", "4i", 0.3293, 0, 0.5001], ["O", "8j", 0.0083, 0.242, 0.2669], ["O", "8j", 0.1591, 0.2511, 0.7263], ["O", "8j", 0.1665, 0.2397, 0.2588]], "relaxed_in": "r²SCAN", "starting_structure": "a calculated one from the Materials Project"}, "values": {"bulk_modulus_GPa": 201, "shear_modulus_GPa": 96.7, "young_modulus_GPa": 250, "poisson_ratio": 0.29, "elastically_stable": true, "elastic_constants_GPa": {"C11": 339, "C12": 119, "C13": 148, "C22": 335, "C23": 141, "C33": 321, "C44": 88.8, "C55": 88.5, "C66": 114, "C15": 2.2, "C25": 1.7, "C35": -0.8, "C46": 0.5}, "density_g_per_cm3": 5.37, "hydrostatic_bulk_modulus_GPa": 201, "bulk_modulus_bounds_GPa": [201, 201], "shear_modulus_bounds_GPa": [96.0, 97.4], "universal_anisotropy_index": 0.07, "bulk_over_shear_modulus": 2.08, "young_moduli_along_x_y_z_GPa": [260, 262, 229], "linear_compressibilities_along_x_y_z_per_TPa": [1.65, 1.73, 1.59], "longitudinal_sound_speed_km_per_s": 7.84, "transverse_sound_speed_km_per_s": 4.24, "mean_sound_speed_km_per_s": 4.74, "debye_temperature_K": 608, "minimum_lattice_thermal_conductivity_W_per_m_K": 1.7}, "ground_state": {"method": "r²SCAN", "program": "dft", "energy_above_hull_meV_per_atom": 31, "magnetic_order": "none"}, "run_times": {"this_property": ["r²SCAN relaxation in a fixed cell for the elastic constants, 6 runs (28 atoms, 60 k-points): from 4 s (5 steps) to 5 s (6 steps) on one H100 GPU, summing to 25 s.", "r²SCAN relaxation in a fixed cell for the elastic constants, 2 runs (28 atoms, 60 k-points): 14 s (4 steps) and 22 s (5 steps) on 16 vCPUs (AMD EPYC).", "r²SCAN relaxation in a fixed cell for the elastic constants (28 atoms, 60 k-points, 6 steps): 77 s on 4 vCPUs (AMD EPYC 9R45).", "Together these used 15 vCPU-minutes and 25 s of an H100."]}}